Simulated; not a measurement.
{"formula": "Sr2BiAlS5", "space_group": "Cmc2_1", "property": "infrared spectrum", "method": {"name": "r²SCAN, from the harmonic vibrations at Γ and the Born charges", "program": "dft", "known_error": "In our tests of r²SCAN on 200 measured infrared and Raman lines of 41 crystals, half of the frequencies were within 1.6% and nine in ten within 7%, soft ones worst, but no intensity was compared with a measurement."}, "notes": ["By symmetry, the optical modes are 9A2, seen in Raman spectra alone; and 17A1 + 8B1 + 17B2, seen in both Raman and infrared spectra.", "Only a few kinds of bond are examined in naming a mode's motion, so it may also stretch others.", "The lines are at their harmonic, transverse frequencies. Stability away from Γ wasn't calculated. Intensities are areas, averaged over directions and for a mole of the formula as it's written. A relative one has the largest as 100, and is null where symmetry forbids the line. Brackets give the direction of the field that is absorbed. Only the main shares of the kinetic energy are given.", "r²SCAN can greatly overstate the polar distortion of a salt of Pb or Bi, and the frequencies and the static permittivity may then be well off.", "The values leave out spin–orbit coupling.", "The remaining notes are on the crystal's structure and ground state.", "Without spin–orbit coupling, the gap in r²SCAN of a compound of Pb, Bi or Po can be far wider than the real one, as it is in PbTe and Bi₂Te₃.", "With spin–orbit coupling a gap in r²SCAN is usually too narrow, so it needn't be nearer the real one than the gap without."], "caution": "Some of these results are doubtful; see the notes after them.", "structure": {"cell": {"a": 3.971, "b": 17.741, "c": 12.581}, "sites": [["Sr", "4a", 0, 0.1115, 0], ["Sr", "4a", 0, 0.1262, 0.3504], ["Bi", "4a", 0, 0.2032, 0.646], ["Al", "4a", 0, 0.4505, 0.263], ["S", "4a", 0, 0.0245, 0.6716], ["S", "4a", 0, 0.2867, 0.9951], ["S", "4a", 0, 0.3271, 0.31], ["S", "4a", 0, 0.3484, 0.6729], ["S", "4a", 0, 0.4919, 0.9184]], "relaxed_in": "r²SCAN", "starting_structure": "a calculated one from the Alexandria database"}, "values": {"infrared_active_lines": 42, "strongest_line_cm-1": 345, "its_intensity_km_per_mol": 506, "total_intensity_km_per_mol": 4236, "highest_polar_longitudinal_frequency_cm-1": 500, "lines": [{"frequency_cm-1": 38, "symmetry": "A1 (∥ c)", "relative_intensity": 0, "raman_active": true, "kinetic_energy": "Bi 47%, S 42%"}, {"frequency_cm-1": 44, "symmetry": "A2", "relative_intensity": null, "raman_active": true, "kinetic_energy": "Bi 94%"}, {"frequency_cm-1": 53, "symmetry": "B2 (∥ b)", "relative_intensity": 0, "raman_active": true, "kinetic_energy": "Bi 62%, Sr 26%"}, {"frequency_cm-1": 59, "symmetry": "A1 (∥ c)", "relative_intensity": 0, "raman_active": true, "kinetic_energy": "Sr 78%, S 19%"}, {"frequency_cm-1": 60, "symmetry": "B1 (∥ a)", "relative_intensity": 16, "raman_active": true, "kinetic_energy": "Bi 60%, Sr 28%"}, {"frequency_cm-1": 76, "symmetry": "B2 (∥ b)", "relative_intensity": 25, "raman_active": true, "kinetic_energy": "Sr 49%, S 36%"}, {"frequency_cm-1": 77, "symmetry": "A2", "relative_intensity": null, "raman_active": true, "kinetic_energy": "Sr 79%, S 17%"}, {"frequency_cm-1": 79, "symmetry": "A1 (∥ c)", "relative_intensity": 1, "raman_active": true, "kinetic_energy": "Bi 39%, Sr 34%, S 24%"}, {"frequency_cm-1": 80, "symmetry": "A2", "relative_intensity": null, "raman_active": true, "kinetic_energy": "Sr 83%"}, {"frequency_cm-1": 81, "symmetry": "B2 (∥ b)", "relative_intensity": 2, "raman_active": true, "kinetic_energy": "Sr 64%, Bi 18%, S 17%"}, {"frequency_cm-1": 93, "symmetry": "A1 (∥ c)", "relative_intensity": 38, "raman_active": true, "kinetic_energy": "S 38%, Sr 38%, Bi 18%"}, {"frequency_cm-1": 94, "symmetry": "A1 (∥ c)", "relative_intensity": 3, "raman_active": true, "kinetic_energy": "Sr 44%, S 38%"}, {"frequency_cm-1": 98, "symmetry": "B1 (∥ a)", "relative_intensity": 29, "raman_active": true, "kinetic_energy": "Sr 83%"}, {"frequency_cm-1": 103, "symmetry": "B2 (∥ b)", "relative_intensity": 4, "raman_active": true, "kinetic_energy": "Sr 59%, Bi 24%, S 17%"}, {"frequency_cm-1": 108, "symmetry": "B1 (∥ a)", "relative_intensity": 81, "raman_active": true, "kinetic_energy": "S 54%, Sr 36%"}, {"frequency_cm-1": 110, "symmetry": "B2 (∥ b)", "relative_intensity": 2, "raman_active": true, "kinetic_energy": "Sr 48%, S 33%"}, {"frequency_cm-1": 113, "symmetry": "A2", "relative_intensity": null, "raman_active": true, "kinetic_energy": "S 69%, Al 21%"}, {"frequency_cm-1": 118, "symmetry": "A1 (∥ c)", "relative_intensity": 0, "raman_active": true, "kinetic_energy": "Sr 61%, S 26%"}, {"frequency_cm-1": 120, "symmetry": "B2 (∥ b)", "relative_intensity": 27, "raman_active": true, "kinetic_energy": "S 50%, Sr 19%, Al 19%"}, {"frequency_cm-1": 133, "symmetry": "B1 (∥ a)", "relative_intensity": 28, "raman_active": true, "kinetic_energy": "S 74%, Al 20%"}, {"frequency_cm-1": 141, "symmetry": "A1 (∥ c)", "relative_intensity": 5, "raman_active": true, "kinetic_energy": "Sr 74%"}, {"frequency_cm-1": 144, "symmetry": "B2 (∥ b)", "relative_intensity": 1, "raman_active": true, "kinetic_energy": "Sr 68%, S 24%"}, {"frequency_cm-1": 150, "symmetry": "A2", "relative_intensity": null, "raman_active": true, "kinetic_energy": "S 73%"}, {"frequency_cm-1": 166, "symmetry": "A1 (∥ c)", "relative_intensity": 23, "raman_active": true, "kinetic_energy": "S 72%"}, {"frequency_cm-1": 171, "symmetry": "B2 (∥ b)", "relative_intensity": 13, "raman_active": true, "kinetic_energy": "S 81%"}, {"frequency_cm-1": 174, "symmetry": "A1 (∥ c)", "relative_intensity": 2, "raman_active": true, "kinetic_energy": "S 80%"}, {"frequency_cm-1": 182, "symmetry": "B2 (∥ b)", "relative_intensity": 0, "raman_active": true, "kinetic_energy": "S 83%"}, {"frequency_cm-1": 184, "symmetry": "B1 (∥ a)", "relative_intensity": 3, "raman_active": true, "kinetic_energy": "S 94%"}, {"frequency_cm-1": 187, "symmetry": "A2", "relative_intensity": null, "raman_active": true, "kinetic_energy": "S 88%"}, {"frequency_cm-1": 191, "symmetry": "A2", "relative_intensity": null, "raman_active": true, "kinetic_energy": "S 91%"}, {"frequency_cm-1": 195, "symmetry": "A1 (∥ c)", "relative_intensity": 33, "raman_active": true, "kinetic_energy": "S 81%"}, {"frequency_cm-1": 198, "symmetry": "B1 (∥ a)", "relative_intensity": 93, "raman_active": true, "kinetic_energy": "S 81%"}, {"frequency_cm-1": 202, "symmetry": "B2 (∥ b)", "relative_intensity": 39, "raman_active": true, "kinetic_energy": "S 86%"}, {"frequency_cm-1": 213, "symmetry": "A1 (∥ c)", "relative_intensity": 40, "raman_active": true, "kinetic_energy": "S 87%"}, {"frequency_cm-1": 218, "symmetry": "A2", "relative_intensity": null, "raman_active": true, "kinetic_energy": "S 95%"}, {"frequency_cm-1": 218, "symmetry": "B2 (∥ b)", "relative_intensity": 49, "raman_active": true, "kinetic_energy": "S 91%"}, {"frequency_cm-1": 222, "symmetry": "B1 (∥ a)", "relative_intensity": 5, "raman_active": true, "kinetic_energy": "S 98%"}, {"frequency_cm-1": 249, "symmetry": "B2 (∥ b)", "relative_intensity": 2, "raman_active": true, "kinetic_energy": "S 88%"}, {"frequency_cm-1": 249, "symmetry": "A1 (∥ c)", "relative_intensity": 12, "raman_active": true, "kinetic_energy": "S 95%"}, {"frequency_cm-1": 251, "symmetry": "A1 (∥ c)", "relative_intensity": 0, "raman_active": true, "kinetic_energy": "S 98%"}, {"frequency_cm-1": 273, "symmetry": "B2 (∥ b)", "relative_intensity": 0, "raman_active": true, "kinetic_energy": "S 91%"}, {"frequency_cm-1": 288, "symmetry": "B2 (∥ b)", "relative_intensity": 23, "raman_active": true, "kinetic_energy": "S 94%"}, {"frequency_cm-1": 289, "symmetry": "A1 (∥ c)", "relative_intensity": 0, "raman_active": true, "kinetic_energy": "S 94%"}, {"frequency_cm-1": 311, "symmetry": "A1 (∥ c)", "relative_intensity": 5, "raman_active": true, "kinetic_energy": "S 93%"}, {"frequency_cm-1": 312, "symmetry": "B2 (∥ b)", "relative_intensity": 0, "raman_active": true, "kinetic_energy": "S 95%"}, {"frequency_cm-1": 344, "symmetry": "A2", "relative_intensity": null, "raman_active": true, "kinetic_energy": "Al 53%, S 47%", "motion": "stretches Al–S"}, {"frequency_cm-1": 345, "symmetry": "B1 (∥ a)", "relative_intensity": 100, "raman_active": true, "kinetic_energy": "Al 54%, S 46%", "motion": "stretches Al–S"}, {"frequency_cm-1": 420, "symmetry": "B2 (∥ b)", "relative_intensity": 70, "raman_active": true, "kinetic_energy": "Al 63%, S 36%", "motion": "stretches Al–S"}, {"frequency_cm-1": 428, "symmetry": "A1 (∥ c)", "relative_intensity": 4, "raman_active": true, "kinetic_energy": "Al 64%, S 36%", "motion": "stretches Al–S"}, {"frequency_cm-1": 479, "symmetry": "A1 (∥ c)", "relative_intensity": 48, "raman_active": true, "kinetic_energy": "Al 63%, S 37%", "motion": "stretches Al–S"}, {"frequency_cm-1": 498, "symmetry": "B2 (∥ b)", "relative_intensity": 7, "raman_active": true, "kinetic_energy": "Al 61%, S 38%", "motion": "stretches Al–S"}]}, "ground_state": {"method": "r²SCAN", "program": "dft", "energy_above_hull_meV_per_atom": 12, "magnetic_order": "none"}, "notes_on_the_results": {"notes": ["The second strongest line, at 198 cm⁻¹, is 93% as strong as the strongest, so a small error could make them change places.", "The Born charges, as means over directions and each element's atoms, are 2.67 for Sr, 4.19 for Bi, 2.40 for Al and −2.39 for S. A line's dipole needn't follow from the mean Born charges, since their principal values run from 2.91 to 5.68 for Bi, from 1.71 to 2.85 for Al and from −4.01 to −1.26 for S."]}, "run_times": {"this_property": ["r²SCAN DFPT Γ-point phonons, permittivity and Born charges with their ground state (18 atoms, 40 k-points, further k-points of its own for the field's response): 96 s on 16 vCPUs (AMD EPYC)."]}}